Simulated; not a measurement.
{"property": "hyperfine couplings of a paramagnetic defect, as ESR and ENDOR would see them", "host": "hafnon, HfSiO₄", "formula": "HfSiO4", "defect": "Mn on a site of Hf", "symbol": "Mn_Hf", "charge": -1, "spin_S": "2", "method": "Every coupling is calculated by DFT, and not measured, in the plane-wave PAW program VASP 6.6.1 (a patched build), with the tensors as in Szász, Hornos, Marsman and Gali (Phys. Rev. B 88, 075202). Each is under its method's name: the screened hybrid HSE06; DD-PBE0, an unscreened hybrid with a share of 1/ε∞ = 0.269 of exact exchange (with ε∞ from r²SCAN in our DFT code); the meta-GGA r²SCAN; or the GGA PBEsol. With less exact exchange a trapped carrier tends to spread further. The cell has 180 sites, on r²SCAN's lattice from our DFT code, with the Γ point alone, a cutoff of 400 eV and the PAW files Hf_sv, Mn_pv, O and Si_GW. The starting structure and the spin came from an earlier search over sites, shapes and spins, in r²SCAN and HSE06 in our DFT code. HSE06 relaxed it at that spin, aiming at forces under 0.05 eV/Å. Each method was then made self-consistent at that one structure and spin, from HSE06's orbitals. The contact term includes VASP's perturbative term for the core's polarisation at Mn and O, which VASP finds with a GGA's potential in every method. It leaves out the frozen core's polarisation at Hf and Si. No quadrupole coupling is given for Hf, as the field gradient there depends too much on the PAW file or on spin–orbit coupling. No zero-field splitting is given, since this method can't give one for spins on heavier atoms or on separate anions. The calculation is scalar-relativistic, with no spin–orbit coupling, and so has no g shift and no orbital term. It has no vibrations either. Nuclear spins, moments and abundances are from EasySpin's table, after Stone (IAEA INDC(NDS)-0658 and 0650).", "lab_check": "For transition-metal guests' own nuclei, the method missed its check against 28 measured couplings: HSE06's median error in a coupling's size was 39%, with 8 within 30%. DD-PBE0's was 39%, r²SCAN's 51% and PBEsol's 48%. Even the 16 d³ and d⁵ ions of V to Fe, which have little orbital moment, were all too small in size in HSE06, by 30 to 57%. The 5 d⁷ and d⁸ ions of Co, Ni and Cu, whose orbital term is left out, were all too large, by 15 to 216%. For nuclei other than transition-metal guests' own, the method passed its check against 73 measured couplings of 45 centres: HSE06's median error in a coupling's size was 7%, with 65 within 30%. DD-PBE0's was 7%, r²SCAN's 10% and PBEsol's 19%. HSE06's median error in 16 measured quadrupole couplings' sizes was 8%, and 58 of 71 centres had the point group of their source's model. Signs weren't checked, and many of the measured values were read from abstracts or from others' tables. Another 8 measured centres have no finished calculation.", "known_error": "In tests in HSE06 on a few centres, the largest coupling of the atom with the most spin changed by up to 7% in a cell twice as large (5 centres, in SiC, AlN, Si₃N₄ and HfO₂), by up to 3% with a higher cutoff and finer grids (9 centres), and by under 1% when relaxed further (10). In the first two of those tests, weaker couplings changed by up to 11% and 6%. All of those were at the Γ point. For five more centres in smaller cells of InGaZnO₄, In₂O₃ and ZnO, three of them at a mean-value point, the higher cutoff and finer grids changed none by over 4%. In narrower gaps the spin reaches further, and the errors are larger: for Se⁺ in Si, in PBEsol, 512 sites on a mesh changed the nearest Si's coupling by about 20%, and a weaker one by over a factor of two. Each PAW file was tested on a few small radicals or free ions, against all-electron X2C in PySCF in the same functional, with the coupling's operator by our own code. Each isotope below has VASP's error in a for the worst test with s-like spin, and for the worst with pure p or d spin, whose a comes from polarisation alone, where there was such a test. Those errors are percentages of the all-electron HSE06 value, and a positive one lies on the side away from zero. With p or d spin, much of r²SCAN's and PBEsol's difference from HSE06 in a is this error in the core's treatment, so b and the atoms' spins compare the functionals more fairly. The field gradients weren't tested in that way. Quadrupole couplings of B, Zn, Ga, Ge and In may be somewhat off. Searching 47 defects again, with three times the random moves, found a state that was over 0.1 eV lower at 5 of their 154 stable charges (3%), all in oxides.", "definitions": "Couplings are for H = S·A·I, with the state's whole spin S, and include the sign of the isotope's magnetic moment. The isotropic part a is the contact term. The axial part b is half of the dipolar principal value of largest size, so an axial tensor has a + 2b along its axis and a − b across it. At g = 2, 28.0 MHz splits a line by 1 mT. Vzz is the electric field gradient's principal value of largest size, and η is |Vxx − Vyy|/|Vzz|. In the methods other than HSE06, b and Vzz are from the principal values whose axes lie nearest to HSE06's. An atom's spin is the net spin, in electrons, of all the space that is nearer to it than to any other atom, so a vacancy's is shared among its neighbours. The parts by angular momentum are those within its PAW sphere, which misses much of a diffuse orbital and can take in some of a neighbour's. Places are in Å from the defect's middle. They and the axes are in the Cartesian frame of the primitive cell below. A small v is a vacancy.", "notes": ["Spin lies in the d shell of Mn. Except in high-spin d⁵ and octahedral d³, the missing orbital term can change its couplings by up to a factor of three, or even their sign."], "structure_in_HSE06": {"in_words": "One Mn lies on an 8-fold site of Hf, with 6 O at 1.97 to 2.22 Å.", "atoms_as_element_x_y_z_spin": ["Mn 0.00 0.00 0.00 3.83", "O 0.00 -1.96 -0.20 -0.01", "O 0.00 1.96 -0.20 -0.01", "O -2.03 0.00 0.54 0.02", "O 2.03 0.00 0.54 0.02", "O 1.25 0.00 -1.83 0.04", "O -1.25 0.00 -1.83 0.04", "O 0.00 1.28 2.24 0.02", "O 0.00 -1.28 2.24 0.02", "Si 0.00 0.00 -2.85 0.00"]}, "spin_on_all_atoms_by_element": {"HSE06": {"Hf": 0.01, "Mn": 3.83, "O": 0.15, "Si": 0.01}, "DD-PBE0": {"Hf": 0.01, "Mn": 3.83, "O": 0.15, "Si": 0.01}, "r²SCAN": {"Hf": 0.01, "Mn": 3.8, "O": 0.18, "Si": 0.01}, "PBEsol": {"Hf": 0.02, "Mn": 3.69, "O": 0.27, "Si": 0.02}}, "isotopes": {"⁵⁵Mn": {"I": "5/2", "γ/2π_MHz/T": 10.529, "Q_barn": 0.33, "natural_abundance_percent": 100.0, "tests_on_radicals": {"with pure d spin": {"all_electron_a_in_HSE06_MHz": -291, "VASP's_error_percent": {"HSE06": -9, "r²SCAN": 13, "PBEsol": 0}}}}, "¹⁷O": {"I": "5/2", "γ/2π_MHz/T": -5.774, "Q_barn": -0.0256, "natural_abundance_percent": 0.038, "tests_on_radicals": {"with s-like spin": {"all_electron_a_in_HSE06_MHz": -275, "VASP's_error_percent": {"HSE06": 3, "r²SCAN": 15, "PBEsol": 6}}, "with pure p spin": {"all_electron_a_in_HSE06_MHz": -58.8, "VASP's_error_percent": {"HSE06": 5, "r²SCAN": 69, "PBEsol": 19}}, "VASP's_error_in_b_in_HSE06_percent": 2}}, "²⁹Si": {"I": "1/2", "γ/2π_MHz/T": -8.465, "natural_abundance_percent": 4.6832, "tests_on_radicals": {"with s-like spin": {"all_electron_a_in_HSE06_MHz": -416, "VASP's_error_percent": {"HSE06": 1, "r²SCAN": -5, "PBEsol": 2}}, "with pure p spin": {"all_electron_a_in_HSE06_MHz": -145, "VASP's_error_percent": {"HSE06": 3, "r²SCAN": -15, "PBEsol": 8}}, "VASP's_error_in_b_in_HSE06_percent": -1}}, "¹⁷⁷Hf": {"I": "7/2", "γ/2π_MHz/T": 1.728, "Q_barn": 3.37, "natural_abundance_percent": 18.6, "tests_on_radicals": {"with pure d spin": "none", "with s-like spin": {"all_electron_a_in_HSE06_MHz": 511, "VASP's_error_percent": {"HSE06": 10, "r²SCAN": 10, "PBEsol": 12}}, "VASP's_error_in_b_in_HSE06_percent": -7}}}, "about_the_shells": "No symmetry was imposed on the runs. The approximate point group has those of the crystal's operations that keep the nearby atoms within 0.07 Å (0.2 Å in a flexible network, if its bonds match), and the main spins and their couplings within 15%, in HSE06 or on a mesh if one was run. Spins and tensors are averaged over it, since the supercell and its k-point often have less symmetry than the defect. Where they split like nuclei by more than that, the group found is too low. A shell is the nuclei of one element that lie about as far from the defect's middle and whose principal values match within about 5% of the largest, by symmetry or by chance. Its values are their mean, and its place, neighbours and axis are those of one of them. Only the defect's own atoms, those with the most spin and the most strongly coupled are given, and none that lies nearly as close to the defect's image in the next cell. The values are for one frozen structure, whose spin can be gathered on fewer atoms than ESR finds. A real centre that hops or tunnels between like distortions shows their average, and one on another of the host's sites may differ.", "approximate_point_group": "C2v", "shells": [{"nucleus": "⁵⁵Mn", "count": 1, "role": "the defect's own and the one with the most spin in HSE06", "place_Å": "0.00 0.00 0.00", "neighbours": "6 O at 1.97 to 2.22 Å", "spin_on_each_atom": {"HSE06": 3.831, "DD-PBE0": 3.834, "r²SCAN": 3.796, "PBEsol": 3.691}, "spin_in_its_sphere_in_HSE06": {"s": 0.019, "p": 0.023, "d": 3.761}, "isotropic_a_MHz": {"HSE06": -155, "DD-PBE0": -157, "r²SCAN": -132, "PBEsol": -133}, "core's_part_of_a_in_HSE06_MHz": -250, "axial_b_MHz": {"HSE06": -31.3, "DD-PBE0": -31.5, "r²SCAN": -30.1, "PBEsol": -28.6}, "principal_values_in_HSE06_MHz": [-218, -146, -102], "axis_of_b_in_HSE06": "0.00 1.00 0.00", "quadrupole_coupling_eQVzz/h_MHz": {"HSE06": 57.5, "DD-PBE0": 58.5, "r²SCAN": 51.8, "PBEsol": 46.7}, "η_in_HSE06": 0.37}, {"nucleus": "¹⁷O", "count": 2, "place_Å": "-1.25 0.00 -1.83", "from_the_nearest_atom_with_the_most_spin_Å": 2.22, "neighbours": "1 Si at 1.61 Å, 1 Hf at 2.07 Å and 1 Mn at 2.22 Å", "spin_on_each_atom": {"HSE06": 0.04, "DD-PBE0": 0.04, "r²SCAN": 0.044, "PBEsol": 0.054}, "spin_in_its_sphere_in_HSE06": {"s": 0.004, "p": 0.028}, "isotropic_a_MHz": {"HSE06": -8.6, "DD-PBE0": -8.56, "r²SCAN": -9.94, "PBEsol": -9.49}, "core's_part_of_a_in_HSE06_MHz": 1.13, "axial_b_MHz": {"HSE06": -1.94, "DD-PBE0": -1.93, "r²SCAN": -2.05, "PBEsol": -2.17}, "principal_values_in_HSE06_MHz": [-12.5, -6.99, -6.34], "axis_of_b_in_HSE06": "0.56 0.00 0.83", "quadrupole_coupling_eQVzz/h_MHz": {"HSE06": -3.01, "DD-PBE0": -3.02, "r²SCAN": -2.77, "PBEsol": -2.6}, "η_in_HSE06": 0.71}, {"nucleus": "¹⁷O", "count": 2, "place_Å": "2.03 0.00 0.54", "from_the_nearest_atom_with_the_most_spin_Å": 2.1, "neighbours": "1 Si at 1.63 Å, 1 Mn at 2.10 Å and 1 Hf at 2.21 Å", "spin_on_each_atom": {"HSE06": 0.021, "DD-PBE0": 0.021, "r²SCAN": 0.025, "PBEsol": 0.034}, "spin_in_its_sphere_in_HSE06": {"s": 0.003, "p": 0.006}, "isotropic_a_MHz": {"HSE06": -8.09, "DD-PBE0": -7.96, "r²SCAN": -10.1, "PBEsol": -9.91}, "core's_part_of_a_in_HSE06_MHz": 0.2, "axial_b_MHz": {"HSE06": -0.64, "DD-PBE0": -0.65, "r²SCAN": -0.71, "PBEsol": -0.7}, "principal_values_in_HSE06_MHz": [-9.37, -8.03, -6.88], "quadrupole_coupling_eQVzz/h_MHz": {"HSE06": 3.57, "DD-PBE0": 3.56, "r²SCAN": 3.37, "PBEsol": 3.34}, "η_in_HSE06": 0.95}, {"nucleus": "¹⁷O", "count": 2, "place_Å": "0.00 -1.96 -0.20", "from_the_nearest_atom_with_the_most_spin_Å": 1.97, "neighbours": "1 Si at 1.64 Å, 1 Mn at 1.97 Å and 1 Hf at 2.28 Å", "spin_on_each_atom": {"HSE06": -0.009, "DD-PBE0": -0.009, "r²SCAN": -0.005, "PBEsol": 0.011}, "spin_in_its_sphere_in_HSE06": {"s": -0.003, "p": -0.021}, "isotropic_a_MHz": {"HSE06": 4.22, "DD-PBE0": 4.34, "r²SCAN": 2.65, "PBEsol": 2.74}, "core's_part_of_a_in_HSE06_MHz": -0.67, "axial_b_MHz": {"HSE06": 1.32, "DD-PBE0": 1.29, "r²SCAN": 1.34, "PBEsol": 1.19}, "principal_values_in_HSE06_MHz": [6.86, 3.63, 2.17], "axis_of_b_in_HSE06": "0.00 1.00 0.04", "quadrupole_coupling_eQVzz/h_MHz": {"HSE06": -4.58, "DD-PBE0": -4.58, "r²SCAN": -4.41, "PBEsol": -4.24}, "η_in_HSE06": 0.92}, {"nucleus": "¹⁷O", "count": 2, "place_Å": "0.00 1.28 2.24", "from_the_nearest_atom_with_the_most_spin_Å": 2.58, "neighbours": "1 Si at 1.60 Å and 1 Hf at 2.01 Å", "spin_on_each_atom": {"HSE06": 0.022, "DD-PBE0": 0.021, "r²SCAN": 0.025, "PBEsol": 0.031}, "spin_in_its_sphere_in_HSE06": {"s": 0.002, "p": 0.016}, "isotropic_a_MHz": {"HSE06": -3.42, "DD-PBE0": -3.4, "r²SCAN": -4.09, "PBEsol": -3.82}, "core's_part_of_a_in_HSE06_MHz": 0.64, "axial_b_MHz": {"HSE06": -1.36, "DD-PBE0": -1.35, "r²SCAN": -1.49, "PBEsol": -1.58}, "principal_values_in_HSE06_MHz": [-6.14, -2.11, -2.0], "axis_of_b_in_HSE06": "0.00 0.48 0.88", "quadrupole_coupling_eQVzz/h_MHz": {"HSE06": -3.42, "DD-PBE0": -3.42, "r²SCAN": -3.18, "PBEsol": -3.03}, "η_in_HSE06": 0.0}, {"nucleus": "²⁹Si", "count": 2, "place_Å": "3.21 0.00 1.66", "from_the_nearest_atom_with_the_most_spin_Å": 3.62, "neighbours": "4 O at 1.63 to 1.64 Å", "spin_on_each_atom": {"HSE06": 0.003, "DD-PBE0": 0.003, "r²SCAN": 0.004, "PBEsol": 0.005}, "spin_in_its_sphere_in_HSE06": {"s": 0.001, "p": 0.001, "d": 0.001}, "isotropic_a_MHz": {"HSE06": -2.23, "DD-PBE0": -2.16, "r²SCAN": -2.72, "PBEsol": -3.12}, "axial_b_MHz": {"HSE06": -0.42, "DD-PBE0": -0.42, "r²SCAN": -0.44, "PBEsol": -0.46}, "principal_values_in_HSE06_MHz": [-3.07, -1.8, -1.8], "axis_of_b_in_HSE06": "0.85 0.00 0.53"}, {"nucleus": "²⁹Si", "count": 1, "place_Å": "0.00 0.00 -2.85", "from_the_nearest_atom_with_the_most_spin_Å": 2.85, "neighbours": "4 O at 1.61 to 1.63 Å", "spin_on_each_atom": {"HSE06": 0.0, "DD-PBE0": 0.0, "r²SCAN": 0.001, "PBEsol": 0.002}, "spin_in_its_sphere_in_HSE06": {"p": 0.001, "d": -0.001}, "isotropic_a_MHz": {"HSE06": 0.32, "DD-PBE0": 0.32, "r²SCAN": 0.42, "PBEsol": 0.46}, "axial_b_MHz": {"HSE06": -0.62, "DD-PBE0": -0.62, "r²SCAN": -0.61, "PBEsol": -0.58}, "principal_values_in_HSE06_MHz": [1.14, -0.92, 0.74], "axis_of_b_in_HSE06": "0.00 0.00 1.00"}, {"nucleus": "¹⁷⁷Hf", "count": 2, "place_Å": "0.00 3.22 1.70", "from_the_nearest_atom_with_the_most_spin_Å": 3.64, "neighbours": "8 O at 2.01 to 2.28 Å", "spin_on_each_atom": {"HSE06": 0.003, "DD-PBE0": 0.003, "r²SCAN": 0.003, "PBEsol": 0.004}, "spin_in_its_sphere_in_HSE06": {"d": 0.003}, "isotropic_a_MHz": {"HSE06": 0.62, "DD-PBE0": 0.61, "r²SCAN": 0.56, "PBEsol": 0.57}, "axial_b_MHz": {"HSE06": 0.12, "DD-PBE0": 0.12, "r²SCAN": 0.12, "PBEsol": 0.15}, "principal_values_in_HSE06_MHz": [0.86, 0.54, 0.45], "axis_of_b_in_HSE06": "0.00 0.64 0.77"}], "agreement_between_methods": {"about": "Each is against HSE06. The overlap is 1 − Σ|s − s′|/Σ(|s| + |s′|) over all atoms, and is 1 where their spins are the same. The counts and the mean are over the shells above that have a principal value of 5 MHz or more in HSE06, and the mean is of the changes' sizes, in the principal value whose axis lies nearest to that of HSE06's largest. DD-PBE0 has nearly HSE06's share of exact exchange in this host, so their agreement is little test.", "DD-PBE0": {"overlap_of_the_atoms'_spins": 1.0, "shells_with_the_same_sign_of_a": "5 of 5", "same_strongest_shell": true, "mean_change_in_the_largest_principal_value_percent": 1}, "r²SCAN": {"overlap_of_the_atoms'_spins": 0.99, "shells_with_the_same_sign_of_a": "5 of 5", "same_strongest_shell": true, "mean_change_in_the_largest_principal_value_percent": 17}, "PBEsol": {"overlap_of_the_atoms'_spins": 0.96, "shells_with_the_same_sign_of_a": "5 of 5", "same_strongest_shell": true, "mean_change_in_the_largest_principal_value_percent": 17}}, "host_crystal": {"space_group": "I4_1/amd", "primitive_cell_Å": ["3.2906 3.2906 2.9854", "-3.2906 -3.2906 2.9854", "3.2906 -3.2906 -2.9854"], "supercell_matrix": [[3, 1, 1], [-1, 0, 2], [-2, -3, -2]], "nearest_image_Å": 13.7}, "run_times": ["a rough start in PBEsol or PBEsol+U, an HSE06 relaxation, and the couplings in HSE06 and then in the three other methods, in VASP (180 atoms): 10,049 s on 16 vCPUs (AMD EPYC)."]}